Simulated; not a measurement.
{"formula": "Cu3Mn(PO4)4", "space_group": "Pm", "property": "magnetic ground state among collinear orders", "method": {"name": "r²SCAN+U (U = 1.7 eV on Mn)", "program": "dft", "known_error": "On oxides and halides with a U in our tests, it told rightly whether a magnet has a net moment or is an antiferromagnet in 158 of 184, missed measured ordered moments by 0.3 μB on average, and gave an order to 10 of 11 that really have none."}, "notes": ["The moments are spins alone, and a site's is that within a sphere whose radius is about 0.4 of its atom's shortest bond.", "The polarisation is averaged over about 0.1 eV.", "Moments that are too large can reverse the polarisation's sign, as they do in iron.", "r²SCAN binds monovalent Cu in oxides too weakly against divalent Cu and the metal, by about 0.1 eV for each Cu atom in our test against measurement. So it makes Cu₂O unstable against CuO and Cu, though the real one is stable."], "caution": "Some of these results are doubtful; see the notes after them.", "structure": {"cell": {"a": 5.131, "b": 5.954, "c": 9.885, "beta": 92.04}, "sites": [["Cu", "1a", 0, 0, 0], ["Cu", "1a", 0.2349, 0, 0.4997], ["Cu", "1b", 0.5007, 0.5, 0.8754], ["Mn", "1b", 0.7924, 0.5, 0.3859], ["P", "1a", 0.4184, 0, 0.8026], ["P", "1a", 0.8098, 0, 0.2946], ["P", "1b", -0.0616, 0.5, 0.0759], ["P", "1b", 0.3229, 0.5, 0.5759], ["O", "1a", 0.1066, 0, 0.3264], ["O", "1a", 0.1259, 0, 0.8283], ["O", "1a", 0.4495, 0, 0.6482], ["O", "1a", 0.7798, 0, 0.1393], ["O", "1b", -0.0133, 0.5, 0.2295], ["O", "1b", 0.2788, 0.5, 0.7285], ["O", "1b", 0.613, 0.5, 0.551], ["O", "1b", 0.6417, 0.5, 0.0483], ["O", "2c", 0.0778, 0.3009, 0.0096], ["O", "2c", 0.1667, 0.3049, 0.5061], ["O", "2c", 0.5697, 0.1983, 0.8676], ["O", "2c", 0.6726, 0.2024, 0.3557]], "relaxed_in": "r²SCAN+U (U = 1.7 eV on Mn)", "starting_structure": "a calculated one from the Materials Project"}, "values": {"magnetic_order": "ferromagnetic", "kind_of_order_is_decided_in_this_method": false, "net_moment_μB_per_formula_unit": 3.99, "magnetisation_T": 0.15, "site_moments_μB": {"Mn": 3.29}, "spin_polarisation_at_fermi_level_percent": 58, "list_of_orders": [{"order": "spins opposed in all of the Mn–Mn pairs at 5.13 Å, all at 5.95 Å and all at 9.88 Å", "energy_meV_per_magnetic_atom": -3.0}, {"order": "spins opposed in none of the Mn–Mn pairs at 5.13 Å, all at 5.95 Å and none at 9.88 Å", "energy_meV_per_magnetic_atom": -2.3}, {"order": "spins opposed in all of the Mn–Mn pairs at 5.13 Å, none at 5.95 Å and none at 9.88 Å", "energy_meV_per_magnetic_atom": -0.5}, {"order": "parallel spins", "energy_meV_per_magnetic_atom": 0}]}, "ground_state": {"method": "r²SCAN+U", "program": "dft", "energy_above_hull_meV_per_atom": 70}, "notes_on_the_results": {"notes": ["By their coarse meshes of k-points, the list's energies can be several meV off.", "The crystal's relaxation moved far from the starting structure.", "The magnetic order is undecided, since the lowest states are too close to rank with confidence. One of them has opposed spins and no net moment, and the values are for another.", "No state is clearly lower than this one, of those found from 14 collinear starts. The list's distances and energies, per Mn, are from rougher runs with fewer k-points, on the structure relaxed from parallel spins. With the full k-points, and relaxed only where that promised a gain, the best other state lies 3.2 meV per Mn lower. That is so slight that parallel spins are shown by convention. The list leaves out further states, from +0.1 up.", "The electrons with a U may settle in several states, and this is the lowest that a search found in this cell.", "The minority spin has a gap of 0.22 eV, with the Fermi level within 0.05 eV of its upper edge.", "The crystal comes out as a metal with its U, which suits insulators: a U favours moments, and an order of charges or orbitals that would open a gap can be missed."]}}